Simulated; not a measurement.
{"formula": "Ag7AsS6", "space_group": "P2_13", "property": "relaxed structure and ground state", "method": {"name": "r²SCAN", "program": "VASP 6.6.1", "in_general": "The crystal is relaxed with density functional theory in VASP, a plane-wave PAW code, using r²SCAN, a meta-GGA functional, with spin. DFT starts from a learned potential's guess (PET-MAD or PET-OMat) where that lies near the starting structure, and from the starting structure too where the guess goes far. A few collinear magnetic orders are tried wherever a moment survives, and the relaxation keeps the starting symmetry unless such an order lowers it. All this is at 0 K, for perfectly ordered crystals, without zero-point energy, spin–orbit coupling, a Hubbard U or long-range dispersion forces. VASP gives the energies, forces and stresses, and our own optimiser moves the atoms and the cell, with the stress corrected for the finite cutoff."}, "structure": {"cell": {"a": 10.511}, "sites": [["Ag", "4a", 0.3489, 0.3489, 0.3489], ["Ag", "12b", 0.0129, 0.2794, 0.0097], ["Ag", "12b", 0.074, 0.8993, 0.7355], ["As", "4a", 0.7479, 0.7479, 0.7479], ["S", "4a", 0.217, 0.217, 0.217], ["S", "4a", 0.4817, 0.4817, 0.4817], ["S", "4a", 0.8689, 0.8689, 0.8689], ["S", "12b", 0.1298, 0.1215, 0.8634]], "relaxed_in": "r²SCAN", "starting_structure": "a measured one from the Crystallography Open Database", "before_relaxation": {"space_group": "P2_13", "cell": {"a": 10.475}, "sites": [["Ag", "4a", 0.354, 0.354, 0.354], ["Ag", "12b", 0.009, 0.2733, 0.0185], ["Ag", "12b", 0.0746, 0.9034, 0.7349], ["As", "4a", 0.7527, 0.7527, 0.7527], ["S", "4a", 0.2202, 0.2202, 0.2202], ["S", "4a", 0.4868, 0.4868, 0.4868], ["S", "4a", 0.8736, 0.8736, 0.8736], ["S", "12b", 0.1234, 0.1279, 0.8575]]}}, "values": {"volume_Å3_per_atom": 20.73, "density_g_per_cm3": 5.85, "formation_energy_eV_per_atom": -0.152, "cohesive_energy_eV_per_atom": 3.04, "band_gap_eV": 0.81, "least_direct_gap_eV": 0.81, "magnetic_order": "none"}, "measured": ["Measured at an unlisted temperature: a = 10.475 Å (Pertlik, Journal of Solid State Chemistry, 1994; COD 9012202). The relaxed volume is 1.0% larger. In the measured cell, the relaxed fractional coordinates put every atom within 0.12 Å of its measured place."], "notes_on_the_results": {"notes": ["Relaxed Ag₇AsS₆: space group P2_13, 56 atoms in the primitive cell, 20.73 Å³ per atom, 5.85 g/cm³", "Neighbours: Ag1 has 2 S at 2.40 and 2.42 Å (180° apart) and 3 Ag at 2.98 Å. Ag2 has 4 S (3 at 2.52 to 2.57 and 1 at 3.13 Å) and 2 Ag at 2.96 and 3.01 Å [AgS₄, with angles of 87 to 134°]. Ag3 has 4 S at 2.52 to 2.78 Å and 3 Ag (1 at 2.96, 1 at 2.98 and 1 at 3.01 Å) [AgS₄, with angles of 91 to 135°]. As has 4 S (3 at 2.19 and 1 at 2.20 Å) [AsS₄ tetrahedron]. S1 has 7 Ag (1 at 2.40, 3 at 2.52 and 3 at 3.13 Å). S2 has 7 Ag (1 at 2.42, 3 at 2.53 and 3 at 2.78 Å). S3 and S4 have 1 As at 2.19 to 2.20 Å and 3 Ag at 2.52 to 2.76 Å.", "Formation energy: −0.152 eV per atom, from fcc Ag (space group Fm-3m), black As (space group Cmce, not its usual form) and orthorhombic S₈ (space group Fddd).", "Magnetism: no moments survive from a start with parallel spins.", "Band gap (r²SCAN): 0.81 eV, direct, at Γ."]}, "run_times": {"this_calculation": ["The learned potential PET-MAD, first guess at the structure, which DFT may not use (56 atoms): 13 s on 4 vCPUs (AMD EPYC).", "VASP, r²SCAN single point, 3 runs (56 atoms): from 16 min (4 k-points, spin-polarised, light settings) to 25 min (16 k-points) on 16 vCPUs (Intel Xeon), summing to 60 min.", "The learned potential PET-OMat, finite-difference Hessian to precondition DFT's relaxation (56 atoms): 17 s on 4 vCPUs (Intel Xeon).", "VASP, r²SCAN relaxation (56 atoms, 3×3×3 k-mesh, 4 steps): 66 min on 16 vCPUs (Intel Xeon).", "VASP, r²SCAN single point with band energies (56 atoms, 3×3×3 k-mesh, bands at 45 k-points): 2.6 h on 16 vCPUs (AMD EPYC).", "Together these used 75 vCPU-hours."]}}